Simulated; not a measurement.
{"formula": "KV5Te8", "space_group": "C2/m", "property": "relaxed structure and formation energy", "method": {"name": "r²SCAN+rVV10", "program": "dft"}, "notes": ["A learned potential took the relaxation's first steps, and DFT finished it. No distortion of lower symmetry was looked for, except any that an order of spins or orbitals brings, so the crystal may be unstable against one.", "The values with spin–orbit coupling rest on a further run, with no atom moved and the spins started along c. All the others leave it out.", "The hull is built from a list of measured and predicted phases of these elements, in the same method. Most of those were relaxed by a learned potential and then loosely by DFT, which in a few left the potential's cell as it was.", "In our tests the cohesive energies of 22 transition metals missed by 0.4 eV per atom on average, and a compound carries its elements' errors in proportion.", "The states at the Fermi level are averaged over about 0.1 eV.", "A label such as V1 counts that element's sites, in the structure's order.", "The formation energy is relative to bcc K, bcc V and trigonal Te.", "Our list of phases has no other structure of this formula, so none was compared.", "r²SCAN+rVV10 can give a metal moments that are too large, or that the real one lacks, and can choose the wrong order.", "r²SCAN's large moments on V made several metals' volumes over 5% too large in our tests."], "structure": {"cell": {"a": 19.941, "b": 3.936, "c": 9.685, "beta": 103.83}, "sites": [["K", "2a", 0, 0, 0], ["V", "2d", 0, 0.5, 0.5], ["V", "4i", 0.1516, 0, 0.4968], ["V", "4i", 0.2052, 0, 0.8322], ["Te", "4i", 0.0693, 0, 0.6769], ["Te", "4i", 0.2595, 0, 0.3479], ["Te", "4i", 0.3352, 0, 0.0057], ["Te", "4i", 0.4123, 0, 0.6798]], "relaxed_in": "r²SCAN+rVV10", "before_relaxation": {"source": "a calculated one, made by putting other elements into a structure from the Materials Project or the Crystallography Open Database and relaxing it with the learned potential PET-OMat", "space_group": "C2/m", "cell": {"a": 19.994, "b": 3.968, "c": 9.756, "beta": 103.7}, "sites": [["K", "2a", 0, 0, 0], ["V", "2d", 0, 0.5, 0.5], ["V", "4i", 0.1507, 0, 0.4983], ["V", "4i", 0.2061, 0, 0.8296], ["Te", "4i", 0.0685, 0, 0.6761], ["Te", "4i", 0.2589, 0, 0.3488], ["Te", "4i", 0.3333, 0, 0.0089], ["Te", "4i", 0.4109, 0, 0.6761]]}}, "values": {"formation_energy_eV_per_atom": -0.642, "energy_above_hull_meV_per_atom": 9, "cohesive_energy_eV_per_atom": 3.9, "band_gap_eV": 0.0, "states_at_fermi_level_per_eV_per_atom": 0.38, "unenhanced_sommerfeld_coefficient_mJ_per_K2_per_mol_of_atoms": 0.89, "density_g_per_cm3": 5.91, "volume_Å3_per_atom": 26.37, "magnetic_order": "ferromagnetic", "kind_of_order_is_decided_in_this_method": true, "net_moment_μB_per_formula_unit": 10.01, "formation_energy_with_spin_orbit_eV_per_atom": -0.637, "band_gap_with_spin_orbit_eV": 0.0, "states_at_fermi_level_with_spin_orbit_per_eV_per_atom": 0.42, "dimensions_of_bonding": 3, "is_polar": false, "nearest_neighbours_Å": {"V–Te": 2.67, "K–Te": 3.71}, "neighbours": {"K": "10 Te (2 at 3.71, 4 at 3.74 and 4 at 3.84 Å)", "V1": "6 Te at 2.75 Å [VTe₆ octahedron, angles 85 to 95°]", "V2 and V3": "6 Te at 2.67 to 2.86 Å and 1 V at 3.17 Å [VTe₆ octahedron, angles 79 to 98°]", "Te1": "4 V (1 at 2.67, 2 at 2.75 and 1 at 2.77 Å) and 1 K at 3.71 Å", "Te2": "5 V (4 at 2.83 and 1 at 2.86 Å)", "Te3 and Te4": "3 V at 2.72 to 2.76 Å and 2 K at 3.74 to 3.84 Å"}, "shortest_distances_of_other_pairs_Å": {"K–K": 3.94}, "lowest_mixture_of_other_formulas": [{"formula": "VTe2", "space_group": "Pa-3", "share_of_atoms": 0.514, "formation_energy_eV_per_atom": -0.547, "structure_is_by_analogy": true}, {"formula": "VTe", "space_group": "P6_3/mmc", "share_of_atoms": 0.371, "formation_energy_eV_per_atom": -0.633, "structure_is_from": "the Materials Project"}, {"formula": "K5Te3", "space_group": "I4/m", "share_of_atoms": 0.114, "formation_energy_eV_per_atom": -1.177, "structure_is_from": "the Materials Project"}], "energy_above_that_mixture_meV_per_atom": 9}, "notes_on_the_results": {"notes": ["Through its 6 Te, V1 shares edges with 6 V, and corners with 4 V (V–Te–V 128°). Through its 6 Te, V2 shares a face with 1 V, edges with 6 V, and corners with 4 V (V–Te–V 127 to 130°). Through its 6 Te, V3 shares a face with 1 V, edges with 4 V, and corners with 6 V (V–Te–V 127 to 130°). That count leaves out K.", "The relaxed crystal is itself among the listed phases, one built by analogy with a form of KCr₅Te₈."], "on_the_method": {"known_error": "On compounds with a large volume per atom in our tests, it missed measured formation enthalpies by 0.06 eV per atom and volumes by 1.7% on average. Its competing phases and elements may have used any of our builds. Put on one zero, their energies agreed within 0.13 meV per atom in nine of ten, but about one magnetic run in fifty ended in another state."}}, "run_times": {"relaxation_and_ground_state": ["The learned potential PET-OMat, first guess at the structure, which DFT may not use (14 atoms): 9 s on 4 vCPUs (Intel Xeon).", "r²SCAN+rVV10 single point (14 atoms, 24 k-points, spin-polarised): 16 s on 4 vCPUs (AMD EPYC).", "r²SCAN+rVV10 single point, 38 runs: from 10 s (14 atoms, 108 k-points, light settings) to 3.1 min (56 atoms, 120 k-points, spin-polarised) on 16 vCPUs, summing to 25 min.", "r²SCAN+rVV10 relaxation, 3 runs (spin-polarised): from 39 s (28 atoms, 60 k-points, 6 steps) to 7.4 min (56 atoms, 32 k-points, 12 steps) on 16 vCPUs (AMD EPYC), summing to 8.7 min.", "r²SCAN+rVV10 single point with band energies, 2 runs (14 atoms, 480 k-points, spin-polarised): 79 s (bands at 38 k-points) and 82 s (bands at 204 k-points) on 16 vCPUs (AMD EPYC).", "r²SCAN+rVV10 single point with density of states (14 atoms, 60 k-points, 480-point k-mesh for the density of states, spin-polarised): 44 s on 16 vCPUs (AMD EPYC).", "r²SCAN+rVV10+SOC single point with density of states (14 atoms, 60 k-points, 480-point k-mesh for the density of states): 1.9 min on 16 vCPUs (AMD EPYC).", "Together these used 11 vCPU-hours."]}}